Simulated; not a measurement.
{"formula": "Mg2Ge2As3P", "space_group": "C2", "property": "surface energy and band edges", "of": {"face": "(1 1 0)", "terminations": ["Mg, with As at 0.58 Å beneath it as cut", "As, with Ge at 0.54 Å beneath it as cut"]}, "method": {"name": "r²SCAN on a slab", "program": "dft"}, "notes": ["The cut breaks 8.2 Mg–As (2.60 to 2.62 Å) and 2.7 Ge–As (2.43 Å) bonds per nm², for the two new faces together.", "The slab's two sides differ, so its energy and stress are their means, and any pair of numbers is in the order of the terminations.", "The slab is bare and stoichiometric. A learned potential (PET-OMat) chose its cut.", "The remaining notes are on the crystal's structure and ground state.", "The gap in r²SCAN is typically 20 to 30% too narrow, by our tests."], "caution": "Some of these results are doubtful; see the notes after them.", "structure": {"cell": {"a": 12.411, "b": 5.931, "c": 5.892, "beta": 117.86}, "sites": [["Mg", "4c", 0.1209, 0, 0.8637], ["Ge", "4c", 0.1235, 0.488, 0.3786], ["As", "2a", 0, 0.7149, 0], ["As", "4c", 0.2501, 0.7412, 0.727], ["P", "2b", 0, 0.2741, 0.5]], "relaxed_in": "r²SCAN", "starting_structure": "a calculated one from the Open Quantum Materials Database", "slab": {"atoms": 32, "thickness_A": 20.9, "surface_cell": {"a": 5.89, "b": 6.88, "gamma": 114.9}}}, "values": {"mean_surface_energy_J_per_m2": null, "ionisation_energy_eV": null, "electron_affinity_eV": null}, "ground_state": {"method": "r²SCAN", "program": "dft", "energy_above_hull_meV_per_atom": 12, "magnetic_order": "none"}, "notes_on_the_results": {"notes": ["Those differ slightly, which adds to the error of any difference between the runs, and can by itself fail a check.", "As cut, the slab has an electric field inside, from a polar cut or from charge that passes between its sides, and it wasn't relaxed. Another termination of this face needn't have one. Such a field tilts a slab's levels, and makes its energy depend on its thickness. So its figures are unreliable, and none is given as a value."], "on_the_method": {"known_error": "None applies, since it gives no value."}}, "run_times": {"this_property": ["The learned potential PET-OMat, first guess at the structure, which DFT may not use (8 atoms): 10 s on 4 vCPUs (Intel Xeon).", "The learned potential PET-OMat, screening and relaxations of candidate slabs, 4 runs (at most 128 atoms): from 40 s (1 face) to 5.1 min (15 faces) on 16 vCPUs (AMD EPYC), summing to 7.8 min.", "r²SCAN relaxation in a fixed cell, 2 runs (48 atoms, cell with vacuum): 1.8 min (3 k-points, 6 steps) and 2.1 min (6 k-points, 7 steps) on 4 vCPUs.", "r²SCAN relaxation in a fixed cell, 4 runs (cell with vacuum): from 71 s (48 atoms, 6 k-points, 6 steps) to 2.2 min (64 atoms, 12 k-points, 6 steps) on 16 vCPUs (AMD EPYC), summing to 6.8 min.", "r²SCAN single point, 8 runs: from 13 s (8 atoms, 60 k-points) to 2.7 min (48 atoms, 10 k-points, cell with vacuum) on 4 vCPUs, summing to 7.9 min.", "r²SCAN single point, 16 runs: from 21 s (16 atoms, 105 k-points) to 4.1 min (64 atoms, 40 k-points, cell with vacuum) on 16 vCPUs (AMD EPYC), summing to 20 min.", "r²SCAN single point with band energies, 3 runs (cell with vacuum): from 2.7 min (64 atoms, 15 k-points, bands at 17 k-points) to 3.1 min (72 atoms, 10 k-points, bands at 18 k-points) on 16 vCPUs (AMD EPYC), summing to 8.8 min.", "r²SCAN single point with band energies, 2 runs (8 atoms, bands at 1 k-point): 10 s (42 k-points) and 12 s (75 k-points) on 4 vCPUs (AMD EPYC).", "HSE06 single point with band energies (8 atoms, 75 k-points, bands at 3 k-points): 48 s on 16 vCPUs (Intel Xeon).", "HSE06 single point, 2 runs (48 atoms, cell with vacuum): 59 min (6 k-points) and 60 min (3 k-points) on 16 vCPUs (AMD EPYC).", "HSE06 single point (48 atoms, 6 k-points, cell with vacuum): 3.0 min on 16 vCPUs (AMD EPYC).", "Together these used 45 vCPU-hours.", "These runs were for 5 cuts of its faces together."]}}